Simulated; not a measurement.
{"formula": "AgCrZrS4", "space_group": "P2", "property": "effective masses", "method": {"name": "r²SCAN without spin–orbit coupling or phonons, as the bare bands' conductivity masses, averaged over each edge's carriers at 300 K", "program": "The DFT code and BoltzTraP2 26.3.1", "known_error": "We have no test on magnets, whose masses depend strongly on the functional."}, "notes": ["A carrier's mass is the harmonic mean over directions.", "The distance to the next band is the least at one k-point, among the states within 0.1 eV of the edge.", "The moments are held in their order, which a real crystal may have lost at 300 K. Another order, even of nearly the same energy, can halve or double a heavy mass.", "The remaining notes are on the crystal's structure and ground state.", "r²SCAN can choose the wrong magnetic order, or give one to a crystal that really has none."], "caution": "The crystal's structure or ground state is in some doubt; see the notes after the results.", "structure": {"cell": {"a": 6.195, "b": 7.174, "c": 6.522, "beta": 95.22}, "sites": [["Ag", "1a", 0, 0, 0], ["Ag", "1a", 0, 0.4365, 0], ["Cr", "1b", 0, 0.414, 0.5], ["Cr", "1d", 0.5, 0.1597, 0.5], ["Zr", "1b", 0, -0.0754, 0.5], ["Zr", "1d", 0.5, 0.6495, 0.5], ["S", "2e", 0.1789, 0.656, 0.7224], ["S", "2e", 0.1981, 0.1778, 0.7138], ["S", "2e", 0.3048, 0.3971, 0.2905], ["S", "2e", 0.3225, -0.0807, 0.2794]], "relaxed_in": "r²SCAN", "starting_structure": "a calculated one from the Materials Project"}, "values": {"electron_mass_mₑ": 1.1, "electron_masses_by_direction_mₑ": {"along b": 0.58, "at 18° from the normal to the ab plane": 1.9, "at 18° from a": 2.0}, "electron_density_of_states_mass_mₑ": 1.3, "effective_density_of_conduction_states_at_300_K_per_cm3": 3.6e+19, "distance_to_the_next_conduction_band_of_its_spin_eV": 0.12, "hole_mass_mₑ": 0.77, "hole_masses_by_direction_mₑ": {"at 20° from c": 0.53, "at 20° from the normal to the bc plane": 0.63, "along b": 2.3}, "hole_density_of_states_mass_mₑ": 1.3, "effective_density_of_valence_states_at_300_K_per_cm3": 3.9e+19, "distance_to_the_next_valence_band_of_its_spin_eV": 0.23}, "ground_state": {"method": "r²SCAN", "program": "dft", "energy_above_hull_meV_per_atom": 28, "magnetic_order": "antiferromagnetic"}, "notes_on_the_results": {"notes": ["The magnetic cell is twice as large as the crystal's primitive cell. That folds the bands, so the next band can be the same one, brought from another wavevector.", "The remaining notes are on the crystal's structure and ground state.", "The crystal's relaxation moved far from the starting structure.", "Another structure of this formula, one from the Materials Project in space group Imma, lies 22 meV per atom below the crystal.", "Without a U, the gap in r²SCAN of a compound with moments on an open d shell can be several times too narrow."]}, "run_times": {"this_property": ["r²SCAN single point with band energies, 9 runs (28 atoms, 72 k-points, spin-polarised): from 80 s (bands at 1 k-point) to 6.1 min (bands at 272 k-points) on 16 vCPUs (Intel Xeon), summing to 37 min.", "BoltzTraP2, band interpolation and Boltzmann transport (28 atoms, 16 bands, 611 irreducible k-points): 21 s on 4 vCPUs (Intel Xeon).", "Together these used 9.8 vCPU-hours."]}}